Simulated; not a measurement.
{"formula": "ZnGeO3", "space_group": "R-3", "property": "shifts of the vibrations at Γ with pressure", "method": {"name": "harmonic modes at Γ, from force constants by perturbation theory in r²SCAN, in cells with 2% less and more volume, with the shape and atoms relaxed", "program": "The DFT code, with our own scripts for the modes and their slopes", "known_error": "In our tests on 14 insulators without moments, half of 62 measured slopes, all under 10 cm⁻¹ per GPa, were met within 0.4, and nine in ten within 1.1."}, "notes": ["A Grüneisen parameter is −d ln ν/d ln V, and a slope is that times the frequency over the bulk modulus, both at zero pressure and 0 K.", "In our tests, two codes' Grüneisen parameters differed by up to 0.15 for lines above 170 cm⁻¹, and mostly by up to 0.4 for those from 90 to 150, and none under 90 was compared. For a line near 90 cm⁻¹ that pressure softens fast, they were −5.9 and −4.4.", "Polar modes are taken at their transverse frequencies.", "The remaining notes are on the crystal's structure and ground state.", "The gap in r²SCAN is typically 20 to 30% too narrow, by our tests."], "caution": "The crystal's structure or ground state is in some doubt; see the notes after the results.", "values": {"highest_mode_slope_cm-1_per_GPa": 4.3, "highest_mode_gruneisen_parameter": 1.16, "least_gruneisen_parameter_of_modes_from_50_cm-1": 0.59, "modes": [{"frequency_cm-1": 132, "symmetry": "Ag", "allowed_in": "Raman", "gruneisen_parameter": 3.2, "slope_cm-1_per_GPa": 2.2, "kinetic_energy_and_motion": "Zn 89%"}, {"frequency_cm-1": 170, "symmetry": "Au", "allowed_in": "infrared", "gruneisen_parameter": 4.2, "slope_cm-1_per_GPa": 3.7, "kinetic_energy_and_motion": "Zn 58%, O 35%; stretches Zn–O"}, {"frequency_cm-1": 184, "symmetry": "Eg", "allowed_in": "Raman", "gruneisen_parameter": 1.87, "slope_cm-1_per_GPa": 1.8, "kinetic_energy_and_motion": "Zn 90%"}, {"frequency_cm-1": 201, "symmetry": "Eu", "allowed_in": "infrared", "gruneisen_parameter": 1.74, "slope_cm-1_per_GPa": 1.8, "kinetic_energy_and_motion": "Zn 62%, Ge 29%"}, {"frequency_cm-1": 215, "symmetry": "Ag", "allowed_in": "Raman", "gruneisen_parameter": 1.09, "slope_cm-1_per_GPa": 1.2, "kinetic_energy_and_motion": "Ge 87%"}, {"frequency_cm-1": 301, "symmetry": "Eg", "allowed_in": "Raman", "gruneisen_parameter": 0.82, "slope_cm-1_per_GPa": 1.3, "kinetic_energy_and_motion": "O 79%, Ge 19%"}, {"frequency_cm-1": 346, "symmetry": "Eu", "allowed_in": "infrared", "gruneisen_parameter": 1.1, "slope_cm-1_per_GPa": 2.0, "kinetic_energy_and_motion": "O 83%, Ge 16%"}, {"frequency_cm-1": 359, "symmetry": "Eg", "allowed_in": "Raman", "gruneisen_parameter": 0.85, "slope_cm-1_per_GPa": 1.6, "kinetic_energy_and_motion": "Ge 72%, O 22%"}, {"frequency_cm-1": 422, "symmetry": "Au", "allowed_in": "infrared", "gruneisen_parameter": 0.59, "slope_cm-1_per_GPa": 1.3, "kinetic_energy_and_motion": "O 60%, Ge 33%"}, {"frequency_cm-1": 440, "symmetry": "Ag", "allowed_in": "Raman", "gruneisen_parameter": 0.86, "slope_cm-1_per_GPa": 2.0, "kinetic_energy_and_motion": "O 100%; stretches Zn–O"}, {"frequency_cm-1": 451, "symmetry": "Eg", "allowed_in": "Raman", "gruneisen_parameter": 1.29, "slope_cm-1_per_GPa": 3.0, "kinetic_energy_and_motion": "O 93%; stretches Ge–O"}, {"frequency_cm-1": 484, "symmetry": "Eu", "allowed_in": "infrared", "gruneisen_parameter": 1.72, "slope_cm-1_per_GPa": 4.3, "kinetic_energy_and_motion": "O 84%; stretches Ge–O and Zn–O"}, {"frequency_cm-1": 534, "symmetry": "Au", "allowed_in": "infrared", "gruneisen_parameter": 1.34, "slope_cm-1_per_GPa": 3.7, "kinetic_energy_and_motion": "O 79%, Ge 21%; stretches Ge–O and Zn–O"}, {"frequency_cm-1": 570, "symmetry": "Eu", "allowed_in": "infrared", "gruneisen_parameter": 1.18, "slope_cm-1_per_GPa": 3.5, "kinetic_energy_and_motion": "O 98%; stretches Ge–O and Zn–O"}, {"frequency_cm-1": 599, "symmetry": "Ag", "allowed_in": "Raman", "gruneisen_parameter": 1.19, "slope_cm-1_per_GPa": 3.7, "kinetic_energy_and_motion": "O 98%; stretches Ge–O"}, {"frequency_cm-1": 654, "symmetry": "Au", "allowed_in": "infrared", "gruneisen_parameter": 1.11, "slope_cm-1_per_GPa": 3.8, "kinetic_energy_and_motion": "O 100%; stretches Ge–O"}, {"frequency_cm-1": 701, "symmetry": "Eg", "allowed_in": "Raman", "gruneisen_parameter": 1.18, "slope_cm-1_per_GPa": 4.3, "kinetic_energy_and_motion": "O 98%; stretches Zn–O and Ge–O"}, {"frequency_cm-1": 708, "symmetry": "Ag", "allowed_in": "Raman", "gruneisen_parameter": 1.16, "slope_cm-1_per_GPa": 4.3, "kinetic_energy_and_motion": "O 100%; stretches Zn–O and Ge–O"}], "bulk_modulus_GPa": 191, "percent_change_of_axes_for_1_percent_of_volume": {"a": 0.26, "c": 0.49}}, "structure": {"cell": {"a": 4.966, "c": 13.852}, "sites": [["Zn", "6c", 0, 0, 0.1326], ["Ge", "6c", 0, 0, 0.3437], ["O", "18f", 0.015, 0.3765, 0.9237]], "relaxed_in": "r²SCAN", "starting_structure": "a calculated one from the Materials Project"}, "ground_state": {"method": "r²SCAN", "program": "dft", "energy_above_hull_meV_per_atom": 16, "magnetic_order": "none"}, "notes_on_the_results": {"notes": ["A separate calculation of its harmonic spectrum, by frozen waves, found no imaginary mode at its own wavevectors.", "The remaining notes are on the crystal's structure and ground state.", "Learned potentials relaxed some other structures of this formula and put them higher, and DFT didn't calculate them, so one may still be lower."]}, "run_times": {"this_property": ["r²SCAN relaxation in a fixed cell, 5 runs (10 atoms, 432 k-points): from 6 s (1 step) to 10 s (4 steps) on 16 vCPUs (AMD EPYC), summing to 38 s.", "r²SCAN DFPT Γ-point phonons with their ground state, 3 runs (10 atoms, 98 k-points): 9 to 13 s each on 16 vCPUs (AMD EPYC), summing to 33 s.", "Together these used 19 vCPU-minutes."]}}